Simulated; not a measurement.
{"formula": "C10H17ON", "space_group": "P1", "property": "electric field gradients and quadrupole couplings", "method": {"name": "r²SCAN+rVV10", "program": "dft", "known_error": "In our tests on 74 crystals, 83 quadrupole couplings of various elements lay typically 10% from the measured ones, and within 25% four times in five, though small ones can be far off."}, "notes": ["The gradients are for atoms at rest. Vzz is the tensor's principal value of largest size. A coupling is the size of eQVzz/h, for the isotope's tabulated quadrupole moment Q (Stone, IAEA, INDC(NDS)-0833, 2021). A site's number counts its element's sites in the structure's order.", "Our tests had no ²H, and no ¹⁴N in a molecule. Where water or a CH₃, NH₃ or NH₄ group turns, a measured coupling is an average, and can be far smaller.", "The remaining notes are on the crystal's structure and ground state.", "In a crystal of molecules, the gap in r²SCAN+rVV10 was typically 35 to 45% narrower than by G₀W₀ in our tests."], "caution": "Some of these results are doubtful; see the notes after them.", "values": {"sites": {"C1": {"Vzz_1e21_V_per_m2": -4.32, "asymmetry": 0.03}, "C2": {"Vzz_1e21_V_per_m2": 1.33, "asymmetry": 0.59}, "C3": {"Vzz_1e21_V_per_m2": 0.4, "asymmetry": 0.42}, "C4": {"Vzz_1e21_V_per_m2": 0.67, "asymmetry": 0.32}, "C5": {"Vzz_1e21_V_per_m2": 3.27, "asymmetry": 0.15}, "C6": {"Vzz_1e21_V_per_m2": 1.05, "asymmetry": 0.41}, "C7": {"Vzz_1e21_V_per_m2": 1.34, "asymmetry": 0.36}, "C8": {"Vzz_1e21_V_per_m2": -0.36, "asymmetry": 0.19}, "C9": {"Vzz_1e21_V_per_m2": 1.97, "asymmetry": 0.13}, "C10": {"Vzz_1e21_V_per_m2": -0.49, "asymmetry": 0.9}, "H1": {"Vzz_1e21_V_per_m2": 2.75, "asymmetry": 0.04, "isotope": "2H", "quadrupole_coupling_size_MHz": 0.19, "highest_NQR_line_MHz": 0.144}, "H2": {"Vzz_1e21_V_per_m2": 2.61, "asymmetry": 0.03, "isotope": "2H", "quadrupole_coupling_size_MHz": 0.181, "highest_NQR_line_MHz": 0.137}, "H3": {"Vzz_1e21_V_per_m2": 3.65, "asymmetry": 0.16, "isotope": "2H", "quadrupole_coupling_size_MHz": 0.252, "highest_NQR_line_MHz": 0.199}, "H4": {"Vzz_1e21_V_per_m2": 2.85, "asymmetry": 0.02, "isotope": "2H", "quadrupole_coupling_size_MHz": 0.197, "highest_NQR_line_MHz": 0.149}, "H5": {"Vzz_1e21_V_per_m2": 2.8, "asymmetry": 0.03, "isotope": "2H", "quadrupole_coupling_size_MHz": 0.193, "highest_NQR_line_MHz": 0.146}, "H6": {"Vzz_1e21_V_per_m2": 2.81, "asymmetry": 0.02, "isotope": "2H", "quadrupole_coupling_size_MHz": 0.194, "highest_NQR_line_MHz": 0.147}, "H7": {"Vzz_1e21_V_per_m2": 2.79, "asymmetry": 0.02, "isotope": "2H", "quadrupole_coupling_size_MHz": 0.193, "highest_NQR_line_MHz": 0.146}, "H8": {"Vzz_1e21_V_per_m2": 2.81, "asymmetry": 0.03, "isotope": "2H", "quadrupole_coupling_size_MHz": 0.194, "highest_NQR_line_MHz": 0.147}, "H9": {"Vzz_1e21_V_per_m2": 2.78, "asymmetry": 0.03, "isotope": "2H", "quadrupole_coupling_size_MHz": 0.192, "highest_NQR_line_MHz": 0.146}, "H10": {"Vzz_1e21_V_per_m2": 2.83, "asymmetry": 0.03, "isotope": "2H", "quadrupole_coupling_size_MHz": 0.195, "highest_NQR_line_MHz": 0.148}, "H11": {"Vzz_1e21_V_per_m2": 2.8, "asymmetry": 0.04, "isotope": "2H", "quadrupole_coupling_size_MHz": 0.193, "highest_NQR_line_MHz": 0.147}, "H12": {"Vzz_1e21_V_per_m2": 2.74, "asymmetry": 0.03, "isotope": "2H", "quadrupole_coupling_size_MHz": 0.189, "highest_NQR_line_MHz": 0.143}, "H13": {"Vzz_1e21_V_per_m2": 2.76, "asymmetry": 0.02, "isotope": "2H", "quadrupole_coupling_size_MHz": 0.191, "highest_NQR_line_MHz": 0.144}, "H14": {"Vzz_1e21_V_per_m2": 2.63, "asymmetry": 0.03, "isotope": "2H", "quadrupole_coupling_size_MHz": 0.182, "highest_NQR_line_MHz": 0.138}, "H15": {"Vzz_1e21_V_per_m2": 2.77, "asymmetry": 0.04, "isotope": "2H", "quadrupole_coupling_size_MHz": 0.192, "highest_NQR_line_MHz": 0.146}, "H16": {"Vzz_1e21_V_per_m2": 2.7, "asymmetry": 0.02, "isotope": "2H", "quadrupole_coupling_size_MHz": 0.187, "highest_NQR_line_MHz": 0.141}, "H17": {"Vzz_1e21_V_per_m2": 2.78, "asymmetry": 0.02, "isotope": "2H", "quadrupole_coupling_size_MHz": 0.192, "highest_NQR_line_MHz": 0.145}, "O": {"Vzz_1e21_V_per_m2": -16.5, "asymmetry": 0.93, "isotope": "17O", "quadrupole_coupling_size_MHz": 10.2, "highest_NQR_line_MHz": 2.73}, "N": {"Vzz_1e21_V_per_m2": -7.21, "asymmetry": 0.03, "Vzz_axis": "towards a neighbouring C", "isotope": "14N", "quadrupole_coupling_size_MHz": 3.57, "highest_NQR_line_MHz": 2.7}}}, "structure": {"cell": {"a": 5.841, "b": 6.047, "c": 7.329, "alpha": 108.19, "beta": 103.07, "gamma": 100.42}, "sites": [["C", "1a", 0, 0, 0], ["C", "1a", 0.0133, 0.1849, 0.7528], ["C", "1a", 0.4208, 0.564, 0.3239], ["C", "1a", 0.4975, 0.6795, 0.766], ["C", "1a", 0.5485, 0.8184, 0.4796], ["C", "1a", 0.6763, 0.8051, 0.6831], ["C", "1a", 0.7004, 0.2214, 0.9449], ["C", "1a", 0.734, 0.9487, 0.404], ["C", "1a", 0.8425, 0.0551, 0.8438], ["C", "1a", 0.8728, 0.2, 0.5572], ["H", "1a", 0.1132, 0.3651, 0.8646], ["H", "1a", 0.1472, 0.0849, 0.7215], ["H", "1a", 0.2876, 0.9509, 0.379], ["H", "1a", 0.2669, 0.4779, 0.3614], ["H", "1a", 0.3512, 0.5749, 0.1764], ["H", "1a", 0.3452, 0.7602, 0.7712], ["H", "1a", 0.423, 0.488, 0.6719], ["H", "1a", 0.5453, 0.449, 0.3122], ["H", "1a", 0.5871, 0.6913, 0.9181], ["H", "1a", 0.5805, 0.2631, 0.8313], ["H", "1a", 0.5881, 0.1354, 1.0173], ["H", "1a", 0.6353, 0.9576, 0.2616], ["H", "1a", 0.7439, 0.3079, 0.5838], ["H", "1a", 0.8027, 0.6953, 0.6492], ["H", "1a", 0.8275, 0.3892, 0.0585], ["H", "1a", 0.8621, 0.8411, 0.3711], ["H", "1a", 1.0011, 0.2915, 0.4985], ["O", "1a", 0.3706, 0.9497, 0.5098], ["N", "1a", 0.1263, 0.9543, 0.1206]], "relaxed_in": "r²SCAN+rVV10", "starting_structure": "a measured one from the Crystallography Open Database"}, "ground_state": {"method": "r²SCAN+rVV10", "program": "dft", "energy_above_hull_meV_per_atom": 109, "magnetic_order": "none"}, "notes_on_the_results": {"notes": ["By Löwdin's projections, N's p orbital along the axis of Vzz holds 1.48 electrons, and the two across it 1.14 each on average. These counts move charge from anions to cations, so they compare only between sites with like neighbours, and to about 0.03 electron. In our tests such counts followed large changes of a gradient, but not always those of about 10%.", "Where the asymmetry is near 1, Vzz's sign and axis say little.", "The remaining notes are on the crystal's structure and ground state.", "Its volume ends 9% smaller than in the measured structure from which it began. The calculation leaves out thermal and zero-point expansion."]}, "run_times": {"this_property": ["r²SCAN+rVV10 single point with electric field gradients (29 atoms, 180 k-points): 16 s on 16 vCPUs (AMD EPYC).", "r²SCAN+rVV10 single point (29 atoms, 180 k-points): 19 s on 16 vCPUs (AMD EPYC).", "Together these used 9.3 vCPU-minutes."]}}